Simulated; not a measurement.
{"formula": "CePO4", "space_group": "P2_1/c", "property": "the elastic constants, and the bulk, shear and Young's moduli", "method": {"name": "small strains, starting from the crystal as relaxed in r²SCAN+U (U = 1 eV on Ce)", "program": "our DFT code", "run_in": "r²SCAN+U", "as_run": ["Our DFT code strained the relaxed crystal, in r²SCAN+U."], "in_general": "The cell is strained slightly along each independent direction, its atoms are relaxed, and the elastic constants are read from the stresses, in the ground state's own method and magnetic order. The moduli are Hill's means for a dense polycrystal at 0 K. They say how a perfect crystal gives at first, and nothing of when it yields or breaks. Our DFT code, VASP or ABINIT gives the forces and stresses, and our own scripts fit the constants to them. Outside our DFT code they also relax the atoms, and they correct VASP's stress for its cutoff.", "caveats": ["A shear can turn the partly filled f orbitals, and so soften the crystal far more here than it really does, or even make it seem unstable."]}, "notes": ["Our DFT code strained the relaxed crystal, in r²SCAN+U.", "A shear can turn the partly filled f orbitals, and so soften the crystal far more here than it really does, or even make it seem unstable."], "values": {"bulk_modulus_in_GPa": 119, "shear_modulus_in_GPa": 55, "Young's_modulus_in_GPa": 144}, "structure": {"cell": {"a": 6.478, "b": 7.049, "c": 8.223, "beta": 126.26}, "sites": [["Ce", "4e", 0.1841, 0.1594, 0.2846], ["P", "4e", 0.3069, 0.6632, 0.1946], ["O", "4e", 0.1158, 0.6691, 0.6174], ["O", "4e", 0.1926, 0.5065, 0.2495], ["O", "4e", 0.3318, 0.6058, 0.0261], ["O", "4e", 0.4186, 0.2141, 0.1284]], "relaxed_in": "r²SCAN+U (U = 1 eV on Ce)", "starting_structure": "a measured one from the Crystallography Open Database"}, "notes_on_the_results": {"notes": ["Elastic constants in GPa (atoms relaxed under strains of about 1%, x along a and y in the plane of a and b): C₁₁ = 257, C₁₂ = 74.2, C₁₃ = 72.8, C₂₂ = 209, C₂₃ = 74.3, C₃₃ = 186, C₄₄ = 51.2, C₅₅ = 47.4, C₆₆ = 47.0, C₁₅ = −1.2, C₂₅ = −16.4, C₃₅ = −15.6, C₄₆ = −12.6.", "A polycrystal, by Hill's mean: bulk modulus 119 GPa, shear modulus 55.3 GPa, Young's modulus 144 GPa, Poisson's ratio 0.30."]}, "run_times": {"this_calculation": ["Our DFT code, r²SCAN+U relaxation in a fixed cell for the elastic constants, 9 runs (24 atoms, 60 k-points, spin-polarised): from 1.9 min (1 step) to 8.6 min (6 steps) on 16 vCPUs, summing to 42 min."]}}